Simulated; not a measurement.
{"formula": "CrMnAs", "space_group": "P4/nmm", "property": "orbital make-up of the electronic states", "method": {"name": "r²SCAN, with Löwdin's projections of the states", "program": "our DFT code", "known_error": "In our tests on 61 crystals, our DFT code and VASP agreed within 0.05 eV on a centre and 1 point on a share nine times in ten, but another choice of orbitals often changes a share by 10 to 60% of itself, and typically moves a centre by 0.1 eV, or by 0.3 for an early metal's d and 0.7 for a metal's p."}, "notes": ["Our DFT code projects the states on free atoms' orbitals, made orthogonal by Löwdin's method, and our own script averages over energy, so counts and shares are approximate.", "A shell's centre is the mean energy of the middle 80% of its filled states, over all its element's atoms, and its marks are the means around their 10% and 90% points. Its count includes its share of the bonds, so a formally empty shell has one too.", "Energies are from the Fermi level, and states are counted down to −12 eV, or −17 for Cr 3d, As 4s and As 4p. A shell may have gaps between its marks, so its centre is a mean and needn't be a level. Weight in a distant band can pull a mark far out, and the centre too.", "Densities of states are of both spins, and are converged to about 5%, except beside narrow peaks and in dips. Those at the Fermi level are averaged over about 0.1 eV, so beside a steep edge they take in its tail.", "The rest of the states lies in shells that aren't named, such as most elements' outer s, or in no orbital, as between the atoms. Most metals' empty p shells aren't projected on, so their neighbours' counts and shares take in part of that weight.", "The remaining notes are on the crystal's structure and ground state.", "r²SCAN puts the magnetic metals Cr, Fe and Co too low in energy beside many of their compounds, so one that has been made can seem unstable, most of all where that element is among its competing phases.", "r²SCAN can give a metal moments that are too large, or that the real one lacks, and can choose the wrong order.", "r²SCAN's large moments on Cr or Mn made several metals' volumes over 5% too large in our tests."], "caution": "The crystal's structure or ground state is in some doubt; see the notes after the results.", "values": {"filled_shells": {"Cr 3d": {"electrons_per_atom": 5.1, "centre_eV": -2.48, "lower_mark_eV": -5.0, "upper_mark_eV": -0.9}, "Mn 3d": {"electrons_per_atom": 5.5, "centre_eV": -3.74, "lower_mark_eV": -5.1, "upper_mark_eV": -1.8}, "As 4s": {"electrons_per_atom": 1.6, "centre_eV": -12.28, "lower_mark_eV": -13.0, "upper_mark_eV": -7.8}, "As 4p": {"electrons_per_atom": 4.2, "centre_eV": -4.4, "lower_mark_eV": -6.4, "upper_mark_eV": -1.5}}, "states_at_the_fermi_level_per_eV_per_atom": 0.16, "mean_states_per_eV_per_atom_in_ranges_from_the_fermi_level": {"−1.5 to 0 eV": 0.43, "−0.3 to 0 eV": 0.28, "0 to 0.3 eV": 0.3, "0 to 1.5 eV": 0.86}, "shares_at_the_fermi_level_percent": {"Cr 3d": 45, "Mn 3d": 24, "As 4p": 19, "As 4s": 1, "the rest": 11}, "states_at_the_fermi_level_per_eV_per_atom_of_its_element": {"Cr 3d": 0.21, "Mn 3d": 0.11, "As 4s": 0.004, "As 4p": 0.09}}, "structure": {"origin_choice": 2, "cell": {"a": 3.883, "c": 6.407}, "sites": [["Cr", "2a", 0.75, 0.25, 0], ["Mn", "2c", 0.25, 0.25, 0.3387], ["As", "2c", 0.25, 0.25, 0.733]], "relaxed_in": "r²SCAN", "starting_structure": "a calculated one from the Open Quantum Materials Database"}, "ground_state": {"method": "r²SCAN", "program": "our DFT code", "energy_above_hull_meV_per_atom": 33, "magnetic_order": "antiferromagnetic"}, "notes_on_the_results": {"notes": ["Within 1.5 eV of the Fermi level the density of states, per eV and atom and averaged over about 0.1 eV, is highest (1.37) at the upper end of that range. Within 1.5 eV of the Fermi level it is lowest (0.15) at +0.05 eV.", "The remaining notes are on the crystal's structure and ground state.", "In its magnetic order, a distortion strains the crystal by up to 0.5% and shifts atoms by up to 0.05 Å, which is averaged out in the structure that is given."]}, "run_times": {"this_property": ["Our DFT code, r²SCAN single point with density of states (6 atoms, 486 k-points, 2,890-point k-mesh for the density of states, spin-polarised): 53 s on 16 vCPUs (AMD EPYC)."]}}